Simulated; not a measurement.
{"series": "Displacing an atom X, bonded to 4 A, in crystals AX of the wurtzite structure, with the kick's direction fixed (random direction 4, along [−1 0.57 0.43 0.55], 33° from pointing at a bonded neighbour)", "what_changes": "the crystal", "about": "These values are gathered from the members' own records, and the series may have further members that aren't given here. A pair of members is compared in the methods that have both. The methods disagree on it if two put it in opposite orders, each by more than any stated margin, and it's otherwise too close to tell if one is within that margin. Signs are counted likewise. A percentage is null where the mean size is within the margin. Agreement between methods doesn't show that they're right.", "quantities": [{"quantity": "the threshold displacement energy for any lasting damage, in eV", "methods_and_checks": ["Molecular dynamics in r²SCAN, in VASP, from rest, in cells of about 140 to 200 atoms. The damage may be among any of the crystal's elements, and not only the struck one. In tetrahedral semiconductors this method passed its check against measurements. It sets r²SCAN's least threshold for a vacancy and an interstitial, over 10 to 16 directions, against one study's least threshold for each atom, as measured by irradiation with electrons: Si in Si, 10.4 against 12.9 eV (−19%, Loferski and Rappaport, Phys. Rev. 111, 432 (1958)); Ge in Ge, 9.52 against 14.5 eV (−34%, Loferski and Rappaport, Phys. Rev. 111, 432 (1958)); C in diamond, 31.1 against 35 eV (−11%, Phys. Rev. B 14, 3690 (1976)); C in SiC (3C), 18 against 21 eV (−14%, Limoge, C. R. Physique 9, 370 (2008)); As in GaAs, 10.4 against 10 eV (+4%, Barry et al., IEEE Trans. Nucl. Sci. 37, 1726 (1990)); P in InP, 10.4 against 8 eV (+30%, Massarani and Bourgoin, Phys. Rev. B 34, 2470 (1986)); Ga in GaN, 23.7 against 19 eV (+25%, IEEE Trans. Nucl. Sci. (2002)). The median error is 19%, against a pass mark of 25%. Of the 13 pairs whose measured values differ by a factor of 1.5 or more, 11 are in the right order, against a mark of 80%, and the error in their log ratios is 32% of those ratios' size, against a mark of 50%. Our rule for an empty site was changed after InP's first results had been seen. That is 7 of the 14 atoms that were planned, and the rest were left out for their cost and their little use in chips. Indium in InP wasn't among them, as its two measurements disagree (3 to 4 eV, and 6.7), but our 10.4 eV is at least 55% over both, and with 6.7 the pairs' order would just miss its mark. Our damage may be among any element and has to last only a picosecond or less, whereas a measurement is put down to one element, and sees only defects that last far longer."], "members": [{"member": "N in AlN", "r²SCAN": 19.7}, {"member": "N in GaN", "r²SCAN": 16.4}]}, {"quantity": "the threshold displacement energy for a vacancy and an interstitial, in eV", "methods_and_checks": ["Molecular dynamics in r²SCAN, in VASP, from rest, in cells of about 140 to 200 atoms. The damage may be among any of the crystal's elements, and not only the struck one. In tetrahedral semiconductors this method passed its check against measurements. It sets r²SCAN's least threshold for a vacancy and an interstitial, over 10 to 16 directions, against one study's least threshold for each atom, as measured by irradiation with electrons: Si in Si, 10.4 against 12.9 eV (−19%, Loferski and Rappaport, Phys. Rev. 111, 432 (1958)); Ge in Ge, 9.52 against 14.5 eV (−34%, Loferski and Rappaport, Phys. Rev. 111, 432 (1958)); C in diamond, 31.1 against 35 eV (−11%, Phys. Rev. B 14, 3690 (1976)); C in SiC (3C), 18 against 21 eV (−14%, Limoge, C. R. Physique 9, 370 (2008)); As in GaAs, 10.4 against 10 eV (+4%, Barry et al., IEEE Trans. Nucl. Sci. 37, 1726 (1990)); P in InP, 10.4 against 8 eV (+30%, Massarani and Bourgoin, Phys. Rev. B 34, 2470 (1986)); Ga in GaN, 23.7 against 19 eV (+25%, IEEE Trans. Nucl. Sci. (2002)). The median error is 19%, against a pass mark of 25%. Of the 13 pairs whose measured values differ by a factor of 1.5 or more, 11 are in the right order, against a mark of 80%, and the error in their log ratios is 32% of those ratios' size, against a mark of 50%. Our rule for an empty site was changed after InP's first results had been seen. That is 7 of the 14 atoms that were planned, and the rest were left out for their cost and their little use in chips. Indium in InP wasn't among them, as its two measurements disagree (3 to 4 eV, and 6.7), but our 10.4 eV is at least 55% over both, and with 6.7 the pairs' order would just miss its mark. Our damage may be among any element and has to last only a picosecond or less, whereas a measurement is put down to one element, and sees only defects that last far longer."], "members": [{"member": "N in AlN", "r²SCAN": 19.7}, {"member": "N in GaN", "r²SCAN": 16.4}]}, {"quantity": "the energy stored in the relaxed damage that the weakest damaging kick leaves, in eV", "methods_and_checks": ["Single points in VASP, without spin, on the damage that r²SCAN's molecular dynamics left, relaxed in r²SCAN. The members' damage may be of different kinds. These energies haven't been checked against measurements."], "members": [{"member": "N in AlN", "r²SCAN": 9.58, "PBEsol": 8.81, "RPBE": 9.15, "HSE06": 9.32}, {"member": "N in GaN", "r²SCAN": 8.21, "PBEsol": 7.41, "RPBE": 7.74, "HSE06": 8.05}], "agreement": {"margin": 0.2, "all methods": {"on_each_member's_sign": {"agree": 2, "disagree": 0}, "on_each_pair's_order": {"agree": 1, "disagree": 0}}, "PBEsol against r²SCAN": {"on_each_member's_sign": {"agree": 2, "disagree": 0}, "on_each_pair's_order": {"agree": 1, "disagree": 0}, "mean_difference": -0.785, "mean_absolute_difference_as_percent_of_the_mean_size": 8.8, "mean_absolute_difference_in_changes_between_members_as_percent_of_their_mean_size": 2.2}, "RPBE against r²SCAN": {"on_each_member's_sign": {"agree": 2, "disagree": 0}, "on_each_pair's_order": {"agree": 1, "disagree": 0}, "mean_difference": -0.45, "mean_absolute_difference_as_percent_of_the_mean_size": 5.1, "mean_absolute_difference_in_changes_between_members_as_percent_of_their_mean_size": 2.9}, "HSE06 against r²SCAN": {"on_each_member's_sign": {"agree": 2, "disagree": 0}, "on_each_pair's_order": {"agree": 1, "disagree": 0}, "mean_difference": -0.21, "mean_absolute_difference_as_percent_of_the_mean_size": 2.4, "mean_absolute_difference_in_changes_between_members_as_percent_of_their_mean_size": 7.3}}}]}